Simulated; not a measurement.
{"formula": "SrAu2SnSe4", "space_group": "I222", "property": "point defect", "of": {"defect": "Sn on Sr's site"}, "method": {"name": "HSE06 supercell at one k-point, with the atoms held where r²SCAN+rVV10 left them after a search in PBEsol, and corrected for its size", "program": "VASP 6.6.1, with our DFT code for the band gap and the permittivities, and pydefect 0.10.1 for the correction"}, "notes": ["Charges from +2 to 0 were calculated, in a supercell of 48 atoms whose images lie 11.4 Å apart. There, at one mean-value k-point, away from Γ, VASP relaxed ten defect structures with PBEsol, and then, with r²SCAN+rVV10, the best at each charge that the defect held. A relaxation stops, often at its first step in the second functional, once it is predicted to gain under 4 meV more in the first or 8 meV in the second, and that gain is counted. One that runs out of steps may have up to 50 meV left. The size correction (after Kumagai and Oba) uses a static permittivity of 9 to 20 by axis.", "Only the nearest neighbours are listed, so longer bonds may be left out."], "caution": "Some of these results are doubtful; see the notes after them.", "structure": {"cell": {"a": 6.806, "b": 7.849, "c": 8.288}, "sites": [["Sr", "2a", 0, 0, 0], ["Au", "4h", 0.5, 0.3105, 0], ["Sn", "2d", 0, 0.5, 0], ["Se", "8k", 0.2136, 0.3077, 0.1776]], "relaxed_in": "r²SCAN+rVV10", "starting_structure": "a calculated one, made by putting other elements into a structure from the Materials Project or the Crystallography Open Database and relaxing it with the learned potential PET-OMat"}, "values": {"host_band_gap_eV": 1.31, "stable_charges": [0], "further_charges_may_be_stable": true, "transition_levels": []}, "ground_state": {"method": "r²SCAN+rVV10", "program": "our DFT code", "energy_above_hull_meV_per_atom": 54, "magnetic_order": "none"}, "notes_on_the_results": {"notes": ["VASP then ran HSE06 on one of the defect's structures and on the perfect cell, with the atoms held. Those are the states that were stable in r²SCAN or might become so, and the hybrid hasn't tested any other charge. The valence-band top is the perfect cell's highest level, moved by r²SCAN's step from its k-point to the true top, and the gap of 1.3 eV is HSE06's by our DFT code. These values leave out spin–orbit coupling, which narrows the ground state's gap by 0.03 eV.", "The defect is neutral at every Fermi level, with no level found in the gap. No positive state was found to be stable in the gap. No negative state was found to be stable in the gap.", "Counting from the valence-band top, the study from r²SCAN+rVV10's energies, in the same gap, has no level in the gap.", "At a charge of 0, it has 6 Se at 3.01 to 3.22 Å, where Sr had 8 Se at 3.18 to 3.64 Å (of which 2 Se are now 4.18 to 4.41 Å away), and lies 0.6 Å off the site.", "No run was made at a negative charge, since the search stops where PBEsol shows no level of the defect's own for more electrons, so such a state isn't ruled out.", "The remaining notes are on the crystal's structure and ground state.", "At its size, the gap in r²SCAN+rVV10 is typically 20 to 40% too narrow, by our tests, and can be under half the real one."], "on_the_method": {"known_error": "This sort of defect wasn't checked systematically, but donors' levels deeper than 0.1 eV were 0.3 eV from measured ones on average, and anion vacancies' 0.5 eV."}}, "run_times": {"this_property": ["Our DFT code, r²SCAN single point, 2 runs (8 atoms): 11 s (45 k-points) and 18 s (192 k-points) on 4 vCPUs (AMD EPYC).", "Our DFT code, r²SCAN single point with band energies, 2 runs (8 atoms, 108 k-points): 18 s (bands at 8 k-points) and 38 s (bands at 95 k-points) on 4 vCPUs (AMD EPYC).", "Our DFT code, HSE06 single point with band energies (8 atoms, 4×4×4 k-mesh, bands at 1 k-point): 74 s on 16 vCPUs (Intel Xeon).", "Our DFT code, r²SCAN single point with band energies (8 atoms, 108 k-points, bands at 4 k-points): 7 s on 4 vCPUs (AMD EPYC).", "Our DFT code, r²SCAN DFPT Γ-point phonons, permittivity and Born charges with their ground state (8 atoms, 108 k-points, further k-points of its own for the field's response): 93 s on 16 vCPUs (Intel Xeon).", "Our DFT code, r²SCAN DFPT Γ-point phonons with their ground state (8 atoms, 384 k-points): 3.1 min on 16 vCPUs (Intel Xeon).", "pydefect, finite-size charge corrections, 5 runs: 2 s each on 4 vCPUs (AMD EPYC), summing to 10 s.", "Its runs, timed or not, include those on the perfect crystal, and the semilocal search for the defect's structures."]}}